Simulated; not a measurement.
{"formula": "EuS", "space_group": "Pm-3m", "property": "optical response and colour of a metal", "method": {"name": "r²SCAN", "program": "dft", "known_error": "In our tests on 21 metals, its reflectance near 633 nm missed the measured one by 4 percentage points in the median, but by 19 to 28 in copper, TiN and AuAl₂, and in an earlier test by 38 in VN."}, "notes": ["The spectrum is that of independent particles, without local fields or spin–orbit coupling. The free electrons' damping isn't calculated, but taken as 0.1 eV. The transitions between bands are smeared by 0.1 eV, and their lifetimes, which would smooth peaks and dips, are left out.", "A reflectance is a flat surface's at normal incidence, and the colour is that of its mirror reflection in daylight. They and ε are means over polarisations. The film is free-standing and has that mean ε, and the sunlight is AM1.5G. The sphere is far smaller than the wavelength, and a value for a range is a mean over photon energy.", "These are the figures of the magnetic order that is given, and can change much with that order. The plasma energy and colour can be far off if the moments are false. r²SCAN misplaces the f levels of Eu, so the transitions from or to them are unreliable.", "The remaining notes are on the crystal's structure and ground state.", "r²SCAN can make the volume of a compound of divalent Eu 5% too small.", "r²SCAN can choose the wrong magnetic order in a metal."], "caution": "Some of these results are doubtful; see the notes after them.", "values": {"unscreened_plasma_energy_of_free_electrons_eV": null, "lowest_plasmon_eV": null, "interband_onset_eV": null, "reflectance_percent": {"450 nm": 26, "550 nm": 20, "633 nm": 16, "650 nm": 15}, "permittivity_at_633_nm": {"ε1": 5.3, "ε2": 0.73}, "interband_ε2": {"0.5 eV": 13, "0.75 eV": 9.7, "1 eV": 7.5, "1.25 eV": 4.9, "1.5 eV": 1.9, "2 eV": 0.68, "3 eV": 5.2, "5 eV": 4.8}, "colour_CIELAB": {"L*": 52, "a*": -3, "b*": -11, "C*": 11}, "sunlight_absorbed_by_an_opaque_piece_percent": 78, "daylight_through_a_10_nm_film_percent": 83, "absorption_of_a_small_sphere_in_water_um2_per_um3": {"400 to 700 nm": 4.8, "700 to 1350 nm": 8.9}, "mean_interband_ε2_from_800_to_2500_nm": 7.1}, "structure": {"cell": {"a": 3.581}, "sites": [["Eu", "1a", 0, 0, 0], ["S", "1b", 0.5, 0.5, 0.5]], "relaxed_in": "r²SCAN", "starting_structure": "a calculated one from the Open Quantum Materials Database"}, "ground_state": {"method": "r²SCAN", "program": "dft", "energy_above_hull_meV_per_atom": 334, "magnetic_order": "ferromagnetic"}, "notes_on_the_results": {"notes": ["In this method it is a semimetal, whose few free carriers depend on how the Fermi level is smeared. Their plasma energy comes out about 1.2 eV, which is too rough to count as a value, and the plasmon gets none either.", "Up to 8 eV, the mean ε₂ of the transitions between bands has local peaks of 5.2 at 3.0 eV and 10 at 6.3 eV. It is already over 1 at 0.3 eV, the lowest energy that is looked at, so no onset is given. But it falls under 1 higher up. Counting only energies below 5 eV, it stays there longest from 1.75 eV, and that stretch ends at 2.38 eV.", "Between 0.5 and 5 eV, a small sphere of it in water absorbs with its most prominent peak at 1.29 eV, where its cross-section for each volume is 14 μm² per μm³ and ε is 1.4 + 4.4i. The sphere's plasmon needs ε₁ near −3.5 and a small ε₂.", "The remaining notes are on the crystal's structure and ground state.", "The crystal lies 334 meV per atom above another structure of this formula, a measured one (COD 8104348) in space group Fm-3m.", "r²SCAN puts europium's filled 4f states too high, which often closes a gap, and then makes its magnetic order unreliable. In that functional the crystal's electrons nearly fill whole bands, so the real one may well be a semiconductor."]}, "run_times": {"this_property": ["r²SCAN single point with independent-particle optics (2 atoms, 6,912 k-points, 43 bands, k·p interpolation between the k-points, spin-polarised): 45 s on 4 vCPUs (AMD EPYC)."]}}